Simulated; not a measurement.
{"formula": "Ba2NiWO6", "space_group": "Fm-3m", "property": "the elastic constants, and the bulk, shear and Young's moduli, in a hybrid", "method": {"name": "small strains in a hybrid, starting from the crystal as relaxed in PBE0", "program": "dft", "run_in": "PBE0", "as_run": ["The DFT code strained the relaxed crystal in PBE0. Its stresses aren't corrected for its coarse k-mesh, since we make no such correction for a magnetic insulator."], "in_general": "The crystal is strained slightly along each independent direction, in the hybrid that relaxed it and its own magnetic order. Each cell's atoms are relaxed on a coarse k-mesh, and r²SCAN's change of stress on a fine one corrects for that, except in a magnetic or correlated insulator, or where a strain nearly closes r²SCAN's gap. The moduli are Hill's means at 0 K. The DFT code relaxes the crystal and each strained cell's atoms, and gives the stresses. Our own scripts combine them and fit the constants."}, "notes": ["The DFT code strained the relaxed crystal in PBE0. Its stresses aren't corrected for its coarse k-mesh, since we make no such correction for a magnetic insulator."], "values": {"bulk_modulus_in_GPa": 144, "shear_modulus_in_GPa": 76, "Young's_modulus_in_GPa": 193}, "structure": {"cell": {"a": 8.065}, "sites": [["Ba", "8c", 0.25, 0.25, 0.25], ["Ni", "4a", 0, 0, 0], ["W", "4b", 0.5, 0.5, 0.5], ["O", "24e", 0.2621, 0, 0]], "relaxed_in": "PBE0", "starting_structure": "a measured one from the Crystallography Open Database"}, "notes_on_the_results": {"notes": ["Elastic constants in GPa (atoms relaxed under strains of about 1%, averaged over magnetic domains): C₁₁ = 218, C₁₂ = 107, C₄₄ = 93.3.", "A polycrystal, by Hill's mean: bulk modulus 144 GPa, shear modulus 75.8 GPa, Young's modulus 193 GPa, Poisson's ratio 0.28."]}, "run_times": {"this_calculation": ["PBE0 relaxation in a fixed cell for the elastic constants, 5 runs (20 atoms, 16 k-points, spin-polarised): from 31 s (1 step) to 1.7 min (4 steps) on 16 vCPUs, summing to 4.9 min."]}}